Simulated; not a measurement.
{"formula": "RuAsSe", "space_group": "P2_1", "property": "point defect", "of": {"defect": "S on Se's site", "site": ["Se", "2a", 0.1603, 0.3748, 0.5672]}, "method": {"name": "r²SCAN supercell at one k-point, searched from several starting structures in PBEsol, corrected for its size, and set against HSE06's band edges", "program": "VASP 6.6.1, with our DFT code for the band edges and the permittivity, and pydefect 0.10.1 for the correction"}, "notes": ["An electron that might trap itself beside it wasn't sought. Only the nearest neighbours are listed, so longer bonds may be left out."], "values": {"host_band_gap_eV": 1.69, "stable_charges": [0], "transition_levels": [], "formation_energy_with_fermi_level_at_valence_band_top_eV": {"0": 0.02}, "formation_energy_with_fermi_level_in_mid_gap_eV": 0.02, "growth_for_these_energies": {"favours_the_defect": "most", "chemical_potentials_from_elements_at_0_K_eV": {"S": -0.42, "Se": -0.16}, "in_equilibrium_with": ["solid RuAsS from the Materials Project"]}}, "structure": {"cell": {"a": 6.12, "b": 6.09, "c": 6.201, "beta": 112.98}, "sites": [["Ru", "2a", 0.2243, 0, 0.4571], ["Ru", "2a", 0.2247, 0.4985, 0.9591], ["As", "2a", 0.1553, 0.1397, 0.0737], ["As", "2a", 0.3501, 0.6332, 0.3758], ["Se", "2a", 0.1603, 0.3748, 0.5672], ["Se", "2a", 0.3461, 0.8808, 0.8799]], "relaxed_in": "r²SCAN", "starting_structure": "a calculated one from the Open Quantum Materials Database"}, "ground_state": {"method": "r²SCAN", "program": "our DFT code", "energy_above_hull_meV_per_atom": 33, "magnetic_order": "none"}, "notes_on_the_results": {"notes": ["Charges from +2 to −2 were calculated, in a supercell of 72 atoms whose images lie 11.5 Å apart. There, at one mean-value k-point, away from Γ, VASP relaxed 16 defect structures with PBEsol, and then, with r²SCAN, the best at each charge that the defect held. A relaxation stops, often at its first step in the second functional, once it is predicted to gain under 4 meV more in the first or 8 meV in the second, and that gain is counted. One that runs out of steps may have up to 50 meV left. The size correction (after Kumagai and Oba) uses a static permittivity of 23 to 26 by axis. Of two sites it is on the one that is lowest at a charge of 0, by 0.25 eV in PBEsol. Its other charges were started only there, and on another site its levels may differ.", "Aligned by the mean electrostatic potential, HSE06's valence-band top lies 0.40 eV below r²SCAN's, and its conduction-band bottom 0.24 eV above r²SCAN's, whose gap is 1.04 eV with the supercell's settings. Unless it is said below, a deep level stays put while those edges move, so its depth changes by that edge's shift.", "The defect is neutral at every Fermi level, with no level in the gap.", "At a charge of 0, it has 3 Ru at 2.34 to 2.40 Å and 1 As at 2.48 Å, where Se had 3 Ru at 2.42 to 2.46 Å and 1 As at 2.51 Å.", "The remaining notes are on the crystal's structure and ground state.", "The crystal lies 33 meV per atom above another structure of this formula, one from our own calculations in space group P2_1/c.", "At its size, the gap in r²SCAN is typically 20 to 40% too narrow, by our tests, and can be under half the real one."], "on_the_method": {"known_error": "This sort of defect wasn't checked systematically, but donors' levels deeper than 0.1 eV were 0.4 eV from measured ones on average, and anion vacancies' 0.6 eV; formation energies were 0.5 eV off for Schottky and Frenkel pairs, nearly all in halides, and a like calculation of neutral oxygen vacancies was 0.8 eV off."}}, "run_times": {"this_property": ["Our DFT code, r²SCAN single point (12 atoms, 48 k-points): 19 s on 4 vCPUs (Intel Xeon).", "Our DFT code, HSE06 single point with band energies (12 atoms, 72 k-points, bands at 6 k-points): 4.7 min on 16 vCPUs (Intel Xeon).", "Our DFT code, r²SCAN single point with band energies (12 atoms, 96 k-points, bands at 4 k-points): 29 s on 4 vCPUs (Intel Xeon).", "Our DFT code, r²SCAN DFPT Γ-point phonons, permittivity and Born charges with their ground state (12 atoms, 5×5×5 k-mesh, further k-points of its own for the field's response): 3.1 min on 16 vCPUs (Intel Xeon).", "pydefect, finite-size charge corrections, 12 runs: 2 to 3 s each on 4 vCPUs, summing to 26 s.", "Its runs, timed or not, include those on the perfect crystal, and any on an element, but not those behind its hull of competing phases."]}}